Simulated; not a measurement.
{"formula": "C7H10O5", "space_group": "P1", "property": "lattice thermal conductivity", "of": {"temperature_K": 300}, "method": {"name": "the phonons' Boltzmann equation with three-phonon, four-phonon and isotope scattering, and wave-like tunnelling between branches, on forces from r²SCAN+rVV10", "program": "The DFT code, phono3py 4.13 and FourPhonon 1.3, with our own scripts for the force constants", "known_error": "In our tests near 300 K, some in PBEsol, crystals that were too anharmonic for this method or had imaginary modes came out at 0.3 to 4 times the measured value."}, "notes": ["An element's sites are numbered in the order in which the structure lists them.", "Wavevectors q are in the reciprocal axes of the conventional cell.", "The remaining notes are on the crystal's structure and ground state.", "In a crystal of molecules, the gap in r²SCAN+rVV10 was typically 35 to 45% narrower than by G₀W₀ in our tests."], "caution": "Some of these results are doubtful; see the notes after them.", "values": {"conductivity_W_per_m_K": null}, "structure": {"cell": {"a": 5.027, "b": 5.33, "c": 7.27, "alpha": 95.55, "beta": 104.21, "gamma": 103.14}, "sites": [["C", "1a", 0, 0, 0], ["C", "1a", 0.0713, 0.1144, 0.4538], ["C", "1a", 0.1739, 0.887, 0.5253], ["C", "1a", 0.6679, 0.556, 0.8632], ["C", "1a", 0.83, 0.9802, 0.2674], ["C", "1a", 0.8884, 0.7138, 0.2175], ["C", "1a", 0.9296, 0.7074, 0.0173], ["H", "1a", 0.0397, 0.7821, 0.6057], ["H", "1a", 0.1064, 0.626, 1.0059], ["H", "1a", 0.2282, 0.0881, 0.0607], ["H", "1a", 0.2357, 0.4388, 0.3688], ["H", "1a", 0.395, 0.9429, 0.6122], ["H", "1a", 0.5511, 0.4011, 0.5945], ["H", "1a", 0.6211, 0.9638, 0.2912], ["H", "1a", 0.7223, 0.5482, 0.2286], ["H", "1a", 0.9362, 0.0412, 0.8538], ["H", "1a", 0.9966, 0.2202, 0.5588], ["O", "1a", 0.1545, 0.7204, 0.3518], ["O", "1a", 0.3005, 0.2852, 0.4087], ["O", "1a", 0.4266, 0.5114, 0.8781], ["O", "1a", 0.7309, 0.4823, 0.7022], ["O", "1a", 0.8406, 0.1122, 0.1077]], "relaxed_in": "r²SCAN+rVV10", "starting_structure": "a measured one from the Crystallography Open Database"}, "ground_state": {"method": "r²SCAN+rVV10", "program": "dft", "energy_above_hull_meV_per_atom": 228, "magnetic_order": "none"}, "notes_on_the_results": {"notes": ["The conductivity isn't settled, since the calculation gives its phonons a mean width of 35.6% of their frequencies, counting none as over 100%, which is too wide for the method, whose limit is 8%. That width may be the method's error, since the crystal has stiff bonds, with phonons up to 3277 cm⁻¹, and where such bonds swing, as in a molecular ion, this method can overstate four-phonon scattering. Without four-phonon scattering, whose calculated rates are unsure once they are so high, the mean width would be 5.8%. The fitted force constants give no imaginary phonon.", "Much of the heat would pass by tunnelling between modes, which this method overestimates in a crystal of weakly bound layers, chains or molecules. The solution itself came to 3.77 W/(m K), as a mean over directions. That and the figures below may be far off, and count as no values. In our tests, crystals that were too anharmonic mostly came out at 0.4 to 0.9 times their measured conductivities, but CuI at 4 times. The force constants were fitted to the forces in 296 randomly displaced supercells, with Born charges found by perturbation theory with r²SCAN.", "By direction, the solution came to 5.14 W/(m K) along a, 2.53 along b and 3.58 along c, and its principal values are 2.51, 3.49 and 5.31. The lowest lies 8° from b. The lowest isn't settled, since much of it is tunnelling between modes, which this method overestimates across weakly bound layers or chains. The middle principal value, 3.49, may be too high, since 97% of it is tunnelling between modes, which this method overestimates across weakly bound chains or molecules.", "The heat capacity is 1.66 MJ/(m³ K). In displacements as large as classical thermal motion's, the cubic forces are 12% of the harmonic ones. The strongest bonds set that figure, which says little of a loosely held atom. Over all the modes, most of which carry little heat, the phonons' widths are on average 35.6% of their frequencies, and would be 5.8% without four-phonon scattering. Four-phonon collisions make 55% of the scattering of those that carry the heat.", "Half of the heat is carried by phonons below 148 cm⁻¹, and nine tenths below 416, in a spectrum that reaches 3277 and whose widest gap runs from 1743 to 2834. Half is carried by free paths of over 0.42 nm, in modes that hold 4.1% of the heat capacity. Half is carried by phonons that are faster than 1.7 km/s, and half by those that live longer than 0.30 ps. These medians follow whichever modes still carry the heat, so more scattering can raise them.", "By frequency, in steps of 50 cm⁻¹ from zero, the shares of the heat are 31, 9, 11, 14, 9, 1, 11, 4 and 6%, with 5% above 450. By branch, counted from the lowest at each wavevector, the first 6 carry 16, 14, 6, 2, 3 and 2%, and the other 60 together 58%.", "These are the 8 modes with the largest shares of the heat on this mesh of 315 wavevectors, each with its number of equivalent wavevectors, its frequency, speed and lifetime, and their joint share: branch 1 at q = (1/9, −1/7, 0), ×2, 13 cm⁻¹, 2.7 km/s, 2.5 ps, 6.1%; branch 2 at q = (0, 1/7, 0), ×2, 27 cm⁻¹, 3.4 km/s, 0.73 ps, 3.0%; branch 2 at q = (1/9, 0, 1/5), ×2, 25 cm⁻¹, 2.2 km/s, 2.3 ps, 2.8%; branch 1 at q = (2/9, −1/7, 0), ×2, 27 cm⁻¹, 3.4 km/s, 0.67 ps, 1.9%; branch 3 at q = (1/9, 0, −1/5), ×2, 36 cm⁻¹, 3.2 km/s, 0.50 ps, 1.9%; branch 2 at q = (1/9, −1/7, 1/5), ×2, 42 cm⁻¹, 4.4 km/s, 0.24 ps, 1.3%; branch 2 at q = (0, 0, 1/5), ×2, 19 cm⁻¹, 2.7 km/s, 0.45 ps, 1.2%; branch 2 at q = (1/9, 1/7, 1/5), ×2, 45 cm⁻¹, 2.6 km/s, 0.69 ps, 1.1%. The modes nearest Γ also stand for the longer waves that the mesh misses, so their shares, and those of the lowest frequencies, depend on the mesh. The four-phonon rates are sampled at random, so the lifetime and share of a mode that is scattered mostly that way can be far off.", "It would be 12% higher without four-phonon scattering, the same with one isotope of each element, and the same by relaxation times. Tunnelling between modes gives 98% of it, or 3.7 W/(m K), which is left out of the shares of the heat above. In grains of 100 nm, whose walls scatter every phonon, it is 3.77 W/(m K), or 100% as much. That includes 3.7 W/(m K) of tunnelling, which was calculated again with the walls' scattering added to the modes' widths. Of the heat in those grains, tunnelling aside, half is carried below 149 cm⁻¹ and nine tenths below 417, and the lowest three branches carry 34%. Tunnelling isn't calculated again for the mean values without four-phonon scattering and with one isotope of each element, but is held at 3.7 W/(m K).", "By the fitted force constants, the lowest optical mode at Γ is 63 cm⁻¹, moving the atoms mostly along b, with 93% of its kinetic energy on O (55% on O3 and 33% on O4); and the lowest mode of the waves that double the cell, at q = (1/2, 1/2, 1/2), is 28 cm⁻¹, with 51% of its kinetic energy on O (19% on O4 and 11% on O5), 39% on C (13% on C3) and 11% on H. Under 40 cm⁻¹ the fit can be off by tens of cm⁻¹, and can hide a weak instability. A mode can be low because its atoms are heavy, so these shares needn't show which atom is held most loosely.", "At 300 K its phonons are strongly damped. Heat then also shifts their frequencies, which is left out, and can change the value by a third or more. The widths and the four-phonon share may be too high, and the conductivity too low, since the crystal has stiff bonds, with phonons up to 3277 cm⁻¹, and where such bonds swing, as in a molecular ion, this method can overstate four-phonon scattering. Hydrogen's zero-point motion is large, and its effect on the force constants is left out. In our test, r²SCAN gave LiH 1.5 times its measured conductivity, and NaH 3 times a pressed pellet's.", "In its harmonic spectrum, by frozen waves, a mode at Γ or on the zone's boundary is too soft, beside the calculation's noise, to be sure of its frequency or that it's real.", "The remaining notes are on the crystal's structure and ground state.", "Its volume ends 5% smaller than in the measured structure from which it began. The calculation leaves out thermal and zero-point expansion."]}, "run_times": {"this_property": ["Drawing of randomly displaced supercells: 9 s on 4 vCPUs (AMD EPYC).", "r²SCAN+rVV10 single point, 8 runs (66 atoms, 4 k-points): 8 to 10 s each on 4 vCPUs (Intel Xeon), summing to 77 s.", "r²SCAN+rVV10 single point, 292 runs: from 4 s (66 atoms, 2×2×2 k-mesh) to 25 s (110 atoms, 6 k-points) on 16 vCPUs (Intel Xeon), summing to 34 min.", "r²SCAN DFPT permittivity and Born charges with their ground state (22 atoms, 60 k-points, further k-points of its own for the field's response): 18 s on 16 vCPUs (Intel Xeon).", "phono3py and FourPhonon, phonon Boltzmann transport with three-phonon scattering and randomly sampled four-phonon processes, after a fit of force constants to given forces (22 atoms, 315 three-phonon q-points): 86 min on 16 vCPUs (Intel Xeon).", "Together these used 32 vCPU-hours."]}}